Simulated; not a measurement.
{"formula": "LaScZnGa", "space_group": "F-43m", "property": "optical response and colour of a metal", "method": {"name": "r²SCAN", "program": "dft", "known_error": "In our tests on 21 metals, its reflectance near 633 nm missed the measured one by 4 percentage points in the median, but by 19 to 28 in copper, TiN and AuAl₂, and in an earlier test by 38 in VN."}, "notes": ["The spectrum is that of independent particles, without local fields or spin–orbit coupling. The free electrons' damping isn't calculated, but taken as 0.1 eV. The transitions between bands are smeared by 0.1 eV, and their lifetimes, which would smooth peaks and dips, are left out.", "A reflectance is a flat surface's at normal incidence, and the colour is that of its mirror reflection in daylight. They and ε are means over polarisations. The film is free-standing and has that mean ε, and the sunlight is AM1.5G. The sphere is far smaller than the wavelength, and a value for a range is a mean over photon energy. The dip is the lowest clear local minimum from 390 to 750 nm, and its place is only rough.", "r²SCAN misplaces the f levels of La, so the transitions from or to them are unreliable.", "The lowest plasmon is taken as the first energy at which ε₁ rises through zero with an ε₂ under 2, or under 5 if that zero is sharp. The strongest peak of energy loss can lie far higher. Over 8 eV ε₁ often grazes zero, so the plasmon can be many eV wide, and another zero could have counted. Its energy hasn't been tested against measurement."], "structure": {"cell": {"a": 7.145}, "sites": [["La", "4a", 0, 0, 0], ["Sc", "4b", 0.5, 0.5, 0.5], ["Zn", "4c", 0.25, 0.25, 0.25], ["Ga", "4d", 0.75, 0.75, 0.75]], "relaxed_in": "r²SCAN", "starting_structure": "a calculated one from the Alexandria database"}, "values": {"unscreened_plasma_energy_of_free_electrons_eV": 3.56, "lowest_plasmon_eV": 12.89, "interband_onset_eV": null, "reflectance_percent": {"450 nm": 54, "550 nm": 54, "633 nm": 59, "650 nm": 59}, "permittivity_at_633_nm": {"ε1": -2.6, "ε2": 24}, "dip_in_reflectance": {"wavelength_nm": 500, "reflectance_percent": 50}, "interband_ε2": {"0.5 eV": 30, "0.75 eV": 25, "1 eV": 25, "1.25 eV": 31, "1.5 eV": 29, "2 eV": 23, "3 eV": 17, "5 eV": 4.5}, "plasmonic_quality_−ε1/ε2_at_633_nm": 0.11, "colour_CIELAB": {"L*": 79, "a*": 3, "b*": 1, "C*": 4}, "sunlight_absorbed_by_an_opaque_piece_percent": 44, "daylight_through_a_10_nm_film_percent": 23, "absorption_of_a_small_sphere_in_water_um2_per_um3": {"400 to 700 nm": 14, "700 to 1350 nm": 4.2}, "mean_interband_ε2_from_800_to_2500_nm": 29}, "ground_state": {"method": "r²SCAN", "program": "dft", "energy_above_hull_meV_per_atom": 89, "magnetic_order": "none"}, "notes_on_the_results": {"notes": ["The mean ε₁ first rises through zero at 0.48 eV, but with an ε₂ of 37 that is too damped to count as a plasmon. The lowest zero that is sharp, or has little loss, is the plasmon at 12.89 eV.", "Up to 8 eV, the mean ε₂ of the transitions between bands has local peaks of 41 at 0.6 eV, 31 at 1.4 eV and 10 at 5.5 eV. It is already over 1 at 0.3 eV, the lowest energy that is looked at, so no onset is given. A clear window, in which it stays under 1 just above the plasmon, is looked for only where the plasmon lies under 5 eV.", "Between 0.5 and 5 eV, a small sphere of it in water absorbs with its most prominent peak at 4.76 eV, where its cross-section for each volume is 108 μm² per μm³ and ε is −2.3 + 4.4i. The sphere's plasmon needs ε₁ near −3.5 and a small ε₂."]}, "run_times": {"this_property": ["r²SCAN single point with independent-particle optics (4 atoms, 9×9×9 k-mesh, 69 bands, k·p interpolation between the k-points): 33 s on 4 vCPUs (AMD EPYC)."]}}